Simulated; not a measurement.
{"formula": "NiMnCr2O6", "space_group": "R3", "property": "relaxed structure and formation energy", "method": {"name": "r²SCAN+U (U = 2.4 eV on Ni, 1.7 eV on Mn and 1 eV on Cr)", "program": "dft", "known_error": "On oxides and halides with a U in our tests, it missed measured formation enthalpies by 0.03 eV per atom and volumes by 1% on average. Its competing phases and elements may have used one too. Put on one zero, their energies agreed within 0.13 meV per atom in nine of ten, but about one magnetic run in fifty ended in another state."}, "notes": ["A learned potential took the relaxation's first steps, and DFT finished it. No distortion of lower symmetry was looked for, except any that an order of spins or orbitals brings, so the crystal may be unstable against one.", "The hull is built from a list of measured and predicted phases of these elements, in the same method. Most of those were relaxed by a learned potential and then loosely by DFT, which in a few left the potential's cell as it was.", "The energies of the metals with a U, and of O₂, F₂ and Cl₂, each have a shift that is fitted to measured formation enthalpies.", "A label such as Cr1 counts that element's sites, in the structure's order.", "The formation energy is relative to Ni's fitted energy, Mn's fitted energy, Cr's fitted energy and O₂'s fitted energy.", "Our list of phases has no other structure of this formula, so none was compared.", "In our tests on oxides, the gap in r²SCAN with a U missed measured ones by 0.5 eV on average, and was about as often too wide as too narrow.", "r²SCAN+U can choose the wrong magnetic order, or give one to a crystal that really has none."], "structure": {"cell": {"a": 4.967, "c": 13.511}, "sites": [["Ni", "3a", 0, 0, 0], ["Mn", "3a", 0, 0, 0.4914], ["Cr", "3a", 0, 0, 0.2943], ["Cr", "3a", 0, 0, 0.7985], ["O", "9b", 0.0098, 0.2988, 0.3969], ["O", "9b", 0.0235, 0.6753, 0.5582]], "relaxed_in": "r²SCAN+U (U = 2.4 eV on Ni, 1.7 eV on Mn and 1 eV on Cr)", "before_relaxation": {"source": "a calculated one from the Alexandria database", "space_group": "R3", "cell": {"a": 5.053, "c": 13.734}, "sites": [["Ni", "3a", 0, 0, 0], ["Mn", "3a", 0, 0, 0.4934], ["Cr", "3a", 0, 0, 0.2964], ["Cr", "3a", 0, 0, 0.8004], ["O", "9b", 0.0059, 0.2977, 0.3993], ["O", "9b", 0.026, 0.6757, 0.5616]]}}, "values": {"formation_energy_eV_per_atom": -2.006, "energy_above_hull_meV_per_atom": 9, "band_gap_eV": 1.69, "gap_is_direct": false, "least_direct_gap_eV": 1.73, "density_g_per_cm3": 5.41, "volume_Å3_per_atom": 9.62, "magnetic_order": "ferrimagnetic", "kind_of_order_is_decided_in_this_method": true, "net_moment_μB_per_formula_unit": 7.0, "dimensions_of_bonding": 3, "is_polar": true, "nearest_neighbours_Å": {"Mn–O": 1.9, "Cr–O": 1.96, "Ni–O": 1.99}, "neighbours": {"Ni": "6 O (3 at 1.99 and 3 at 2.14 Å) [NiO₆ octahedron, angles 78 to 103°]", "Mn": "6 O (3 at 1.90 and 3 at 1.94 Å) [MnO₆ octahedron, angles 81 to 99°]", "Cr1": "6 O (3 at 1.97 and 3 at 2.01 Å) [CrO₆ octahedron, angles 78 to 99°]", "Cr2": "6 O (3 at 1.96 and 3 at 2.00 Å) [CrO₆ octahedron, angles 83 to 100°]", "O1": "1 Mn at 1.94 Å, 2 Cr at 1.96 and 2.01 Å and 1 Ni at 1.99 Å", "O2": "1 Mn at 1.90 Å, 2 Cr at 1.97 and 2.00 Å and 1 Ni at 2.14 Å"}, "shortest_distances_of_other_pairs_Å": {"Mn–Cr": 2.66, "Ni–Cr": 2.72, "Ni–Mn": 3.58, "Cr–Cr": 3.61}, "lowest_mixture_of_other_formulas": [{"formula": "Cr2O3", "space_group": "R-3c", "share_of_atoms": 0.5, "formation_energy_eV_per_atom": -2.375, "structure_is_from": "the Materials Project"}, {"formula": "NiMnO3", "space_group": "R-3", "share_of_atoms": 0.5, "formation_energy_eV_per_atom": -1.655, "structure_is_from": "the Materials Project"}], "energy_above_that_mixture_meV_per_atom": 9}, "notes_on_the_results": {"notes": ["Through its 6 O, Ni shares a face with 1 Cr, edges with 3 Cr, and corners with 6 Mn and 3 Cr. Through its 6 O, Mn shares a face with 1 Cr, edges with 3 Cr, and corners with 6 Ni and 3 Cr. Through its 6 O, Cr1 shares a face with 1 Mn, edges with 3 Ni, and corners with 3 Mn and 6 Cr (Cr–O–Cr 130 to 136°). Through its 6 O, Cr2 shares a face with 1 Ni, edges with 3 Mn, and corners with 3 Ni and 6 Cr (Cr–O–Cr 130 to 136°).", "Occupations of the d shells' natural orbitals, out of 1 for each spin, with U = 1 eV on Cr and 1.7 eV on Mn and 2.4 eV on Ni: Ni, majority 0.99 × 5 and minority 0.99 × 3, 0.16 × 2; Mn, majority 0.99 × 3, 0.53 × 2 and minority 0.30 × 2, 0.12, 0.11 × 2; Cr1, majority 0.98, 0.96 × 2, 0.33 × 2 and minority 0.23 × 2, 0.09, 0.08 × 2; Cr2, majority 0.97 × 3, 0.32 × 2 and minority 0.24 × 2, 0.09 × 3.", "The band gap is indirect, from a point near k = (0.3, −0.09, 0.22) to a point near k = (0.59, −0.41, 0.94). Both edges of the gap belong to the majority spin. The least direct gap within one spin lies at the zone-boundary point k = (0, 0.5, 1). Here k is in the reciprocal axes of the conventional cell."]}, "run_times": {"relaxation_and_ground_state": ["The learned potential PET-OMat, first guess at the structure, which DFT may not use (10 atoms): 9 s on 4 vCPUs (AMD EPYC).", "r²SCAN+U single point, 35 runs: from 8 s (10 atoms, 4×4×4 k-mesh, light settings) to 65 s (10 atoms, 432 k-points, spin-polarised) on 4 vCPUs (AMD EPYC), summing to 15 min.", "r²SCAN+U relaxation (10 atoms, 98 k-points, spin-polarised, 6 steps): 9 s on 16 vCPUs (AMD EPYC).", "r²SCAN+U relaxation, 2 runs (10 atoms, 98 k-points, spin-polarised, 6 steps): 22 to 39 s each on 4 vCPUs (AMD EPYC).", "r²SCAN+U single point with band energies, 2 runs (10 atoms, 432 k-points, spin-polarised): 16 s (bands at 115 k-points) and 16 s (bands at 37 k-points) on 16 vCPUs (AMD EPYC).", "Together these used 74 vCPU-minutes."]}}